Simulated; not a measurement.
{"formula": "MgF2", "space_group": "P4_2/mnm", "property": "the elastic constants, and the bulk, shear and Young's moduli", "method": {"name": "small strains, starting from the crystal as relaxed in revPBE", "program": "our DFT code", "run_in": "revPBE", "as_run": ["Our DFT code strained the relaxed crystal, in revPBE."], "in_general": "The cell is strained slightly along each independent direction, its atoms are relaxed, and the elastic constants are read from the stresses, in the ground state's own method and magnetic order. The moduli are Hill's means for a dense polycrystal at 0 K. They say how a perfect crystal gives at first, and nothing of when it yields or breaks. Our DFT code, VASP or ABINIT gives the forces and stresses, and our own scripts fit the constants to them. Outside our DFT code they also relax the atoms, and they correct VASP's stress for its cutoff."}, "notes": ["Our DFT code strained the relaxed crystal, in revPBE."], "structure": {"cell": {"a": 4.763, "c": 3.126}, "sites": [["Mg", "2a", 0, 0, 0], ["F", "4f", 0.3041, 0.3041, 0]], "relaxed_in": "revPBE", "starting_structure": "a measured one from the Crystallography Open Database"}, "values": {"bulk_modulus_in_GPa": 82, "shear_modulus_in_GPa": 47, "Young's_modulus_in_GPa": 118}, "notes_on_the_results": {"notes": ["Elastic constants in GPa (atoms relaxed under strains of about 1%, x along a and y in the plane of a and b): C₁₁ = 115, C₁₂ = 67.0, C₁₃ = 51.3, C₃₃ = 175, C₄₄ = 47.7, C₆₆ = 77.3.", "A polycrystal, by Hill's mean: bulk modulus 82.1 GPa, shear modulus 46.9 GPa, Young's modulus 118 GPa, Poisson's ratio 0.26."]}, "run_times": {"this_calculation": ["Our DFT code, revPBE relaxation in a fixed cell for the elastic constants, 4 runs (6 atoms, 250 k-points, 3 steps): 4 to 9 s each on 4 vCPUs (Intel Xeon), summing to 24 s."]}}